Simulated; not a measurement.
{"formula": "DyP", "space_group": "Fm-3m", "property": "Bader charges", "method": {"name": "r²SCAN, with Bader's analysis of the density", "program": "our DFT code", "known_error": "In our tests on ten compounds of lanthanides with 4f in the core, our DFT code's charge on the lanthanide was 0.03 to 0.08 e higher than VASP's, and no other element's differed by more."}, "notes": ["A Bader charge is not an oxidation state: in a salt it's usually smaller, and in an alloy it also counts how the atoms share the space.", "Our own script averages the atoms' charges, and gives any maximum of the density on a bond between two like atoms of a non-metal or metalloid to those atoms.", "Electrons between the atoms, as in an electride, count as an atom's unless the density has a maximum there.", "The remaining notes are on the crystal's structure and ground state.", "Dy is calculated as trivalent, with its 4f electrons held in the core, so their moment and levels are left out. Its PAW file is pslibrary's, regenerated with an added f projector that was set by agreement with VASP."], "structure": {"cell": {"a": 5.665}, "sites": [["Dy", "4a", 0, 0, 0], ["P", "4b", 0.5, 0.5, 0.5]], "relaxed_in": "r²SCAN", "starting_structure": "a calculated one from the Materials Project"}, "values": {"mean_charges_e": {"Dy": 1.77, "P": -1.77}, "mean_basin_volumes_Å3": {"Dy": 16.2, "P": 29.2}}, "ground_state": {"method": "r²SCAN", "program": "our DFT code", "energy_above_hull_meV_per_atom": 0, "magnetic_order_without_4f_moments": "none"}, "run_times": {"this_property": ["Our DFT code, r²SCAN single point with Bader charges (2 atoms, 17×17×17 k-mesh): 4 s on 4 vCPUs (AMD EPYC)."]}}